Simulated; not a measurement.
{"formula": "SnNbF6", "space_group": "C2/m", "property": "relaxed structure and formation energy", "method": {"name": "r²SCAN", "program": "dft", "known_error": "On oxides and halides in our tests, it missed measured formation enthalpies by 0.07 eV per atom and volumes by 1% on average. Its competing phases and elements may have used any of our builds. Put on one zero, their energies agreed within 0.13 meV per atom in nine of ten, but about one magnetic run in fifty ended in another state."}, "notes": ["DFT took every step of the relaxation. No distortion of lower symmetry was looked for, except any that an order of spins or orbitals brings, so the crystal may be unstable against one.", "The values with spin–orbit coupling rest on a further run, with no atom moved and the spins started along c. All the others leave it out.", "The hull is built from a list of measured and predicted phases of these elements, in the same method. Most of those were relaxed by a learned potential and then loosely by DFT, which in a few left the potential's cell as it was.", "In our tests the cohesive energies of 22 transition metals missed by 0.4 eV per atom on average, and a compound carries its elements' errors in proportion.", "A label such as F1 counts that element's sites, in the structure's order.", "The formation energy is relative to grey Sn, bcc Nb and F₂ molecules.", "Our list of phases has no other structure of this formula, so none was compared.", "r²SCAN can choose the wrong magnetic order, or give one to a crystal that really has none."], "caution": "Some of these results are doubtful; see the notes after them.", "values": {"formation_energy_eV_per_atom": -2.869, "energy_above_hull_meV_per_atom": 100, "cohesive_energy_eV_per_atom": 4.74, "band_gap_eV": 0.64, "gap_is_direct": false, "least_direct_gap_eV": 0.72, "density_g_per_cm3": 3.62, "volume_Å3_per_atom": 18.67, "magnetic_order": "ferromagnetic", "kind_of_order_is_decided_in_this_method": false, "net_moment_μB_per_formula_unit": 1.0, "formation_energy_with_spin_orbit_eV_per_atom": -2.864, "band_gap_with_spin_orbit_eV": 0.61, "dimensions_of_bonding": 3, "is_polar": false, "nearest_neighbours_Å": {"Nb–F": 1.98, "Sn–F": 2.4}, "neighbours": {"Sn": "6 F at 2.40 Å [SnF₆ octahedron, angles 85 to 95°]", "Nb": "6 F (4 at 1.98 and 2 at 1.99 Å) [NbF₆ octahedron, angles 86 to 94°]", "F1": "1 Nb at 1.99 Å and 1 Sn at 2.40 Å (Nb–F–Sn 141°)", "F2": "1 Nb at 1.98 Å and 1 Sn at 2.40 Å (Nb–F–Sn 154°)"}, "lowest_mixture_of_other_formulas": [{"formula": "SnNbF7", "space_group": "P2_1/m", "share_of_atoms": 0.562, "formation_energy_eV_per_atom": -3.052, "structure_is_by_analogy": true}, {"formula": "NbF5", "space_group": "C2/m", "share_of_atoms": 0.375, "formation_energy_eV_per_atom": -3.339, "structure_is_from": "the Materials Project"}, {"formula": "Sn", "share_of_atoms": 0.062}], "energy_above_that_mixture_meV_per_atom": 100}, "structure": {"cell": {"a": 9.498, "b": 6.351, "c": 5.717, "beta": 120}, "sites": [["Sn", "2a", 0, 0, 0], ["Nb", "2d", 0, 0.5, 0.5], ["F", "4i", 0.2653, 0, 0.3929], ["F", "8j", 0.0587, 0.2723, 0.7701]], "relaxed_in": "r²SCAN", "before_relaxation": {"source": "a calculated one from the Alexandria database", "space_group": "C2/m", "cell": {"a": 8.299, "b": 6.647, "c": 5.489, "beta": 112.37}, "sites": [["Sn", "2a", 0, 0, 0], ["Nb", "2d", 0, 0.5, 0.5], ["F", "4i", 0.2446, 0, 0.4315], ["F", "8j", 0.0655, 0.281, 0.7754]]}}, "notes_on_the_results": {"notes": ["Another state ties with parallel spins, which are shown by convention.", "The lowest orders that were compared lie within 1 meV per magnetic atom of each other, so in this method the crystal would order only below about 10 K, if at all, unless other pairs of spins couple more strongly.", "Through its 6 F, Sn shares corners with 6 Nb. Through its 6 F, Nb shares corners with 6 Sn.", "The magnetic order is undecided, since the lowest states are too close to rank with confidence.", "The gap depends on the order: in r²SCAN and on the same k-points, another state, with opposed spins and no net moment, has a gap that is 0.16 eV wider.", "The band gap is indirect, from the zone-boundary point k = (1, 0, 0) to the zone-boundary point k = (0, 0, 0.5). Both edges of the gap belong to the majority spin. The least direct gap within one spin lies at a point near k = (0.22, 0, −0.5). Here k is in the reciprocal axes of the conventional cell.", "Without a U, the gap in r²SCAN of a compound with moments on an open d shell can be several times too narrow."]}, "run_times": {"relaxation_and_ground_state": ["The learned potential PET-MAD, first guess at the structure, which DFT may not use (8 atoms): 16 s on 4 vCPUs (Intel Xeon).", "r²SCAN single point, 23 runs: from 4 s (8 atoms, 75 k-points, spin-polarised, light settings) to 28 s (8 atoms, 240 k-points, spin-polarised) on 4 vCPUs (AMD EPYC), summing to 4.0 min.", "r²SCAN single point, 15 runs (spin-polarised): from 5 s (16 atoms, 40 k-points, light settings) to 17 s (16 atoms, 120 k-points) on 16 vCPUs (AMD EPYC), summing to 2.2 min.", "r²SCAN relaxation, 7 runs (spin-polarised): from 7 s (8 atoms, 60 k-points, 2 steps) to 42 s (16 atoms, 75 k-points, 13 steps) on 16 vCPUs (AMD EPYC), summing to 2.0 min.", "r²SCAN single point with band energies, 3 runs (8 atoms, 294 k-points, spin-polarised): from 9 s (bands at 55 k-points) to 14 s (bands at 259 k-points) on 16 vCPUs (AMD EPYC), summing to 33 s.", "r²SCAN single point with band energies (8 atoms, 80 k-points, bands at 14 k-points, spin-polarised): 12 s on 4 vCPUs (AMD EPYC).", "r²SCAN+SOC single point with band energies (8 atoms, 80 k-points, bands at 14 k-points): 7 s on 16 vCPUs (AMD EPYC).", "Together these used 96 vCPU-minutes."]}}